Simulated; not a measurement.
{"formula": "SiC", "space_group": "R3m", "property": "point defect", "of": {"defect": "C vacancy", "site": ["C", "3a", 0, 0, 0.131]}, "method": {"name": "HSE06 supercell at one k-point, with the atoms held where r²SCAN left them after a search in PBEsol, and corrected for its size", "program": "VASP 6.6.1, with our DFT code for the band gap and the permittivities, and pydefect 0.10.1 for the correction", "known_error": "Seven anion vacancies' levels were 0.5 eV from measured ones on average."}, "notes": ["The remaining notes are on the crystal's structure and ground state.", "The gap in r²SCAN is typically 20 to 30% too narrow, by our tests."], "caution": "Some of these results are doubtful; see the notes after them.", "values": {"host_band_gap_eV": 2.74, "stable_charges": [2, 1, 0], "transition_levels": [{"charges": "+2/+1", "above_valence_band_eV": 1.75, "below_conduction_band_eV": 0.99}, {"charges": "+1/0", "above_valence_band_eV": 1.96, "below_conduction_band_eV": 0.78}]}, "structure": {"cell": {"a": 3.079, "c": 52.864}, "sites": [["Si", "3a", 0, 0, 0], ["Si", "3a", 0, 0, 0.0953], ["Si", "3a", 0, 0, 0.2381], ["Si", "3a", 0, 0, 0.381], ["Si", "3a", 0, 0, 0.5238], ["Si", "3a", 0, 0, 0.6191], ["Si", "3a", 0, 0, 0.8095], ["C", "3a", 0, 0, 0.0357], ["C", "3a", 0, 0, 0.131], ["C", "3a", 0, 0, 0.2739], ["C", "3a", 0, 0, 0.4168], ["C", "3a", 0, 0, 0.5595], ["C", "3a", 0, 0, 0.6548], ["C", "3a", 0, 0, 0.8453]], "relaxed_in": "r²SCAN", "starting_structure": "a calculated one from the Materials Project"}, "ground_state": {"method": "r²SCAN", "program": "our DFT code", "energy_above_hull_meV_per_atom": 0, "magnetic_order": "none"}, "notes_on_the_results": {"notes": ["Charges from +4 to −2 were calculated, in a supercell of 126 atoms whose images lie 9.2 Å apart. There, at one mean-value k-point, away from Γ, VASP relaxed 20 defect structures with PBEsol, and then, with r²SCAN, the best at each charge that the defect held. A relaxation stops, often at its first step in the second functional, once it is predicted to gain under 4 meV more in the first or 8 meV in the second, and that gain is counted. One that runs out of steps may have up to 50 meV left. The size correction (after Kumagai and Oba) uses a static permittivity of 9.8 to 10.2 by axis. Of three sites it is on the one that is lowest at a charge of +4, by 0.03 and 0.09 eV in PBEsol. Its other charges were started only there, and on another site its levels may differ. Of the seven sites that C has, only three were calculated.", "VASP then ran HSE06 on five of the defect's structures and on the perfect cell, with the atoms held. Those are the states that were stable in r²SCAN or might become so, and the hybrid hasn't tested any other charge. The valence-band top is the perfect cell's highest level, moved by r²SCAN's step from its k-point to the true top, and the gap of 2.7 eV is HSE06's by our DFT code.", "As the Fermi level rises through the gap, the defect's charge goes from +2 to +1, then 0. (+2/+1) lies 1.75 eV above the valence-band top and 0.99 eV below the conduction-band bottom. (+1/0) lies 1.96 eV above the valence-band top and 0.78 eV below the conduction-band bottom. No negative state was found to be stable in the gap (though the crossing (0/−1) lies only 0.11 eV inside the conduction band).", "Counting from the valence-band top, the study from r²SCAN's energies, in the same gap, has (+2/+1) at 1.72 eV; (+1/0) at 2.08 eV.", "At a charge of +2, its 4 nearest Si (at first 1.89 Å away) move about 0.15 Å outwards. At a charge of +1, with one unpaired electron and 51% of the atoms' spin on three Si, its 4 nearest Si (at first 1.89 Å away) move about 0.05 Å outwards. At a charge of 0, its 4 nearest Si (at first 1.89 Å away) move about 0.05 Å inwards.", "The charge +1 is stable by only 0.10 eV, which is within this method's error, so it may not be stable at all. HSE06 often makes so wide a gap too narrow, by a few tenths of an eV or, in the widest, by over 2 eV, so levels may lie further from one edge or both than is given, and one just inside the true gap may be missed."]}, "run_times": {"this_property": ["Our DFT code, r²SCAN single point (14 atoms, 64 k-points): 6 s on 4 vCPUs (AMD EPYC).", "Our DFT code, HSE06 single point with band energies (14 atoms, 64 k-points, bands at 1 k-point): 23 s on 16 vCPUs (AMD EPYC).", "Our DFT code, r²SCAN single point with band energies (14 atoms, 169 k-points, bands at 4 k-points): 10 s on 4 vCPUs (AMD EPYC).", "Our DFT code, r²SCAN DFPT Γ-point phonons, permittivity and Born charges with their ground state (14 atoms, 64 k-points, further k-points of its own for the field's response): 23 s on 16 vCPUs (AMD EPYC).", "pydefect, finite-size charge corrections, 25 runs: 2 to 4 s each on 4 vCPUs, summing to 68 s.", "Its runs, timed or not, include those on the perfect crystal, and the semilocal search for the defect's structures."]}}